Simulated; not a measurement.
{"formula": "Na2UO4", "space_group": "Pbam", "property": "Seebeck coefficient against doping and temperature", "of": {"carriers": "electrons"}, "method": {"name": "Boltzmann equation at a constant relaxation time, on HSE06's bands with spin–orbit coupling, as our own script fitted them to its levels and r²SCAN's", "program": "The DFT code and BoltzTraP2 26.3.1", "known_error": "In our only tests with gaps over 1 eV in r²SCAN, on three oxides and TiCoSb, whose gaps reach 2.2 eV, it fell short of all 14 measured coefficients, typically by a third. Our checks add no k-points between the lines that a note describes, so a value can occasionally be off by several times what they show, above all where many bands cross near an edge, as in a supercell."}, "notes": ["Each mass is that of one parabolic band with as many electrons and the same conductivity or Seebeck coefficient.", "While one sign of carrier conducts, the coefficient depends on how the relaxation time changes with energy, and not on its length. The second set of values has scattering in proportion to the density of states, which in doped crystals missed measurements by more, nearly always falling short, and sometimes had the wrong sign.", "Doping only moves the Fermi level in the static crystal's bands, which is crude at 10²¹ per cm³. Phonon drag and polarons are left out, and whether the crystal can be so doped or so heated isn't calculated.", "The remaining notes are on the crystal's structure and ground state.", "Where empty 5f levels set the gap, that in r²SCAN can be far narrower than a hybrid functional's, and we haven't tested it against measurement.", "With spin–orbit coupling a gap in r²SCAN is usually too narrow, so it needn't be nearer the real one than the gap without."], "caution": "Some of these results are doubtful; see the notes after them.", "structure": {"cell": {"a": 5.686, "b": 9.694, "c": 3.51}, "sites": [["Na", "4g", 0.0582, 0.3158, 0], ["U", "2b", 0, 0, 0.5], ["O", "4g", 0.211, 0.0543, 0], ["O", "4h", 0.1459, 0.8216, 0.5]], "relaxed_in": "r²SCAN", "starting_structure": "a calculated one from the Materials Project"}, "values": {"net_doping_per_cm3": [1e+18, 1e+19, 1e+20, 1e+21], "seebeck_coefficient_microvolt_per_K": {"300 K": [-830, -631, -433, -233], "600 K": [-856, -657, -459, -258], "900 K": [-861, -663, -464, -262]}, "seebeck_coefficient_with_scattering_by_density_of_states_microvolt_per_K": {"300 K": [-840, -642, -444, -246], "600 K": [-866, -668, -469, -268], "900 K": [-868, -669, -471, -269]}, "seebeck_coefficient_by_axis_microvolt_per_K": {"a": {"300 K": [-782, -583, -384, -182], "600 K": [-810, -611, -413, -210], "900 K": [-824, -626, -427, -225]}, "b": {"300 K": [null, null, null, null], "600 K": [null, null, null, null], "900 K": [null, null, null, null]}, "c": {"300 K": [-833, -635, -436, -237], "600 K": [-858, -660, -461, -260], "900 K": [-863, -664, -465, -264]}}, "conductivity_over_relaxation_time_1e18_per_ohm_m_s": {"300 K": [0.0049, 0.049, 0.49, 4.8], "600 K": [0.0041, 0.041, 0.4, 4.0], "900 K": [0.0033, 0.033, 0.33, 3.2]}, "conductivity_over_relaxation_time_by_axis_1e18_per_ohm_m_s": {"a": {"300 K": [0.001, 0.01, 0.1, 0.92], "600 K": [0.00058, 0.0057, 0.057, 0.53], "900 K": [0.00038, 0.0038, 0.038, 0.35]}, "b": {"300 K": [null, null, null, null], "600 K": [null, null, null, null], "900 K": [null, null, null, null]}, "c": {"300 K": [0.013, 0.13, 1.3, 13], "600 K": [0.011, 0.11, 1.1, 11], "900 K": [0.0094, 0.094, 0.94, 9.1]}}, "fermi_level_above_the_conduction_band_bottom_eV": {"300 K": [-0.2, -0.14, -0.08, -0.02], "600 K": [-0.44, -0.32, -0.2, -0.07], "900 K": [-0.68, -0.5, -0.32, -0.14]}, "conductivity_mass_in_electron_masses": {"300 K": [5.8, 5.8, 5.8, 5.9], "600 K": [7.0, 7.0, 7.0, 7.1], "900 K": [8.6, 8.6, 8.6, 8.8]}, "seebeck_mass_in_electron_masses": {"300 K": [14, 13, 13, 13], "600 K": [8.3, 8.3, 8.2, 7.8], "900 K": [5.7, 5.7, 5.7, 5.4]}, "highest_power_factor_over_relaxation_time_1e10_W_per_m_K2_s": {"300 K": 26, "600 K": 26, "900 K": 22}, "doping_at_that_power_factor_per_cm3": {"300 K": 1e+21, "600 K": 1e+21, "900 K": 1e+21}, "seebeck_coefficient_at_that_power_factor_microvolt_per_K": {"300 K": -233, "600 K": -258, "900 K": -262}, "gap_of_these_bands_eV": 3.53}, "ground_state": {"method": "r²SCAN", "program": "dft", "energy_above_hull_meV_per_atom": 0, "magnetic_order": "none"}, "notes_on_the_results": {"notes": ["Those differ slightly, which adds to the error of any difference between the runs, and can by itself fail a check.", "The electrons are so heavy that they may hop rather than move in bands, which the calculation assumes.", "The bands are r²SCAN's, corrected by a fit to HSE06's own levels at 42 k-points. Near the edges the fit misses a point that is left out of it by about 4 meV, on average.", "The bands have a gap of 3.53 eV, against a gap of 1.86 eV in r²SCAN with spin–orbit coupling. HSE06 places f bands only roughly, so these results would be unreliable if the narrow f bands of U lay near a band edge, which this calculation doesn't tell.", "Within 0.3 eV of their bottom, the conduction bands have minima at the zone-boundary point k = (0.5, 0.5, 0.5) (one valley, shared by 2 bands) and at the zone-boundary point k = (0.5, 0.5, 0) (one valley, shared by 2 bands). Here k is in the reciprocal axes of the conventional cell. Valleys with a barrier of under 15 meV between them count as one. Where two bands cross, the interpolation can make the crossing look like a valley.", "The electrons are so heavy that their band is probably the f band of U, so these values are unreliable.", "The sums count the calculated bands' states within 1.2 eV of the band edges, with BoltzTraP2's limit on the Fermi function's argument (fd._FD_XMAX) set to 60. For the second set, our script finds the mean squared velocity at each energy in bins of 0.005 meV, on up to eight randomly shifted k-meshes.", "BoltzTraP2 interpolated the bands from 371 k-points that symmetry leaves distinct, and misses further points near the edges by about 1 meV. The crystal's lattice planes lie up to 9.7 Å apart, so each k-point near a band edge was put on a line of 12 across the zone, at right angles to those planes. As a check, the sums were repeated with lines of half as many, and with a Fourier series that is smoother from one line to the next, each time with other random shifts. That changes the given tables of Seebeck coefficients and conductivities by 4% or less, with a coefficient's size taken as at least 86 μV/K and at most 500. The values along an axis are null wherever it conducts under 2% as well as the best, since the fit's errors of a few meV can exceed the bands' own dispersion along it.", "The values without an axis are for grains of all orientations side by side. It can conduct under 5% as well along a and along b as it does at best, so the coefficient there is of little use.", "The highest power factor is sought among the dopings of 10¹⁷ to 10²¹ per cm³ that give the coefficient the carriers' own sign, and leave the Fermi level within 0.5 eV of the gap. At 300, 600 and 900 K it is still rising at one of those limits."]}, "run_times": {"this_property": ["r²SCAN+SOC single point with band energies, 4 runs (14 atoms, 48 k-points): from 9 s (bands at 12 k-points) to 18 s (bands at 74 k-points) on 16 vCPUs (AMD EPYC), summing to 59 s.", "Gaussian-process model of a hybrid's correction to the bands, 3 runs: 1 to 2 s each on 4 vCPUs (AMD EPYC), summing to 5 s.", "HSE06+SOC single point with band energies, 2 runs (14 atoms, 30 k-points, light settings): 8.2 min (bands at 12 k-points) and 11 min (bands at 18 k-points) on 16 vCPUs.", "r²SCAN+SOC single point with band energies, 2 runs (14 atoms, 48 k-points): 2.9 min (bands at 116 k-points) and 3.0 min (bands at 117 k-points) on 16 vCPUs (Intel Xeon).", "BoltzTraP2, band interpolation and Boltzmann transport, 3 runs (14 atoms, 13 bands): from 13 s to 18 s (both of those: 371 irreducible k-points) on 4 vCPUs (AMD EPYC), summing to 45 s.", "BoltzTraP2, band interpolation and search for valleys (14 atoms, 13 bands, 144 irreducible k-points): 2 s on 4 vCPUs (AMD EPYC).", "Together these used 7.0 vCPU-hours."]}}